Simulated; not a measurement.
{"formula": "Ba2Pd4AuGa3", "space_group": "P-4m2", "property": "electric field gradients and quadrupole couplings", "method": {"name": "r²SCAN", "program": "our DFT code", "known_error": "These runs use's own PAW data, which differ from the ground state's."}, "notes": ["The gradients are for atoms at rest. Vzz is the tensor's principal value of largest size. A coupling is the size of eQVzz/h, for the isotope's tabulated quadrupole moment Q (Stone, IAEA, INDC(NDS)-0833, 2021). A site's number counts its element's sites in the structure's order.", "Spin–orbit coupling is left out, which can move the gradients at and beside Au. In our tests it moved some heavy elements' by next to nothing, and Bi's in Bi₂Se₃ by over half."], "structure": {"cell": {"a": 4.542, "c": 10.446}, "sites": [["Ba", "2g", 0, 0.5, 0.2501], ["Pd", "1a", 0, 0, 0], ["Pd", "1b", 0.5, 0.5, 0], ["Pd", "2g", 0, 0.5, 0.6432], ["Au", "1c", 0.5, 0.5, 0.5], ["Ga", "1d", 0, 0, 0.5], ["Ga", "2g", 0, 0.5, 0.8887]], "relaxed_in": "r²SCAN", "starting_structure": "a calculated one from the Alexandria database"}, "values": {"sites": {"Ba": {"Vzz_1e21_V_per_m2": 0.41, "asymmetry": 0.62, "isotope": "137Ba", "quadrupole_coupling_size_MHz": 2.33, "highest_NQR_line_MHz": 1.24}, "Pd1": {"Vzz_1e21_V_per_m2": 8.16, "asymmetry": 0.0, "isotope": "105Pd", "quadrupole_coupling_size_MHz": 130, "highest_NQR_line_MHz": 39.1}, "Pd2": {"Vzz_1e21_V_per_m2": 9.2, "asymmetry": 0.0, "isotope": "105Pd", "quadrupole_coupling_size_MHz": 147, "highest_NQR_line_MHz": 44.1}, "Pd3": {"Vzz_1e21_V_per_m2": 6.75, "asymmetry": 0.64, "isotope": "105Pd", "quadrupole_coupling_size_MHz": 108, "highest_NQR_line_MHz": 30.3}, "Au": {"Vzz_1e21_V_per_m2": 7.95, "asymmetry": 0.0, "Vzz_axis": "along c", "isotope": "197Au", "quadrupole_coupling_size_MHz": 105, "highest_NQR_line_MHz": 52.6}, "Ga1": {"Vzz_1e21_V_per_m2": -2.03, "asymmetry": 0.0, "isotope": "69Ga", "quadrupole_coupling_size_MHz": 8.37, "highest_NQR_line_MHz": 4.19}, "Ga2": {"Vzz_1e21_V_per_m2": -3.92, "asymmetry": 0.18, "isotope": "69Ga", "quadrupole_coupling_size_MHz": 16.2, "highest_NQR_line_MHz": 8.14}}}, "ground_state": {"method": "r²SCAN", "program": "our DFT code", "energy_above_hull_meV_per_atom": 112, "magnetic_order": "none"}, "notes_on_the_results": {"notes": ["By Löwdin's projections in our DFT code, Au's d orbitals hold 9.70 electrons, and dxy + dx²−y² − (dxz + dyz)/2 − dz² is −0.02, with z along the axis of Vzz. These counts move charge from anions to cations, so they compare only between sites with like neighbours, and to about 0.03 electron. A positive imbalance makes Vzz more positive, but uneven p orbitals, which aren't counted, often outweigh it.", "The gradient at Pd1, Pd2 and Pd3 is what is left of large parts that cancel. In our repeats of gradients over 0.3 × 10²¹ V/m² that passed our other checks, our DFT code's and VASP's sizes differed by over a quarter at 3 of 36 sites of Pd.", "The gradient at Au is less sure than the known error says. Those of linear gold(I) were 11 to 38% too small, and those of square-planar gold(III) up to 1.9 mm/s off, most of all where the measured one is near zero.", "At Ba, Pd1, Pd2, Pd3, Ga1 and Ga2, a coarser mesh of k-points may change the gradient by up to a quarter, or by 0.04 × 10²¹ V/m² where it is small."]}, "run_times": {"this_property": ["Our DFT code, r²SCAN single point with electric field gradients (10 atoms, 1,960 k-points): 98 s on 4 vCPUs (Intel Xeon).", "Our DFT code, r²SCAN single point with electric field gradients on a coarser k-mesh as a check (10 atoms, 864 k-points): 76 s on 4 vCPUs (Intel Xeon).", "Our DFT code, r²SCAN single point (10 atoms, 432 k-points): 57 s on 4 vCPUs (Intel Xeon).", "Together these used 15 vCPU-minutes."]}}